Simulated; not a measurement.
{"formula": "CuSe", "space_group": "P6_3/mmc", "property": "phonon spectrum", "method": {"name": "harmonic phonons by finite displacements in r²SCAN", "program": "Our DFT code for the forces and phonopy 4.13 for the interpolation, with our own scripts for the force constants and sums", "known_error": "In our tests of r²SCAN, 11 of 136 crystals with a measured structure had an imaginary mode, and in 7 crystals whose lowest mode was at 20i to 73i cm⁻¹, VASP's lay within 9 cm⁻¹ of it."}, "notes": ["The force constants are from frozen waves at 8 distinct wavevectors, on a superlattice that is at least 15 Å across.", "The electrons are smeared by 0.15 eV, which weakens any anomaly that comes from the Fermi surface.", "The zone's boundary is listed only where a wave doubles the cell.", "In a metal an imaginary mode can depend on the functional: in our test on a compound without moments, one of about 70i cm⁻¹ in r²SCAN was a real 75 in PBEsol.", "The k-points can move a metal's low modes far: in our tests a denser mesh raised one by half in one metal, and made a large imaginary one real in another.", "The dispersion's lines are in the reciprocal axes of the conventional cell, and run from Γ up to the wave that doubles the primitive cell. A point with * is interpolated, which is least sure for the lowest branches, and can make a real mode imaginary.", "A negative frequency is an imaginary one."], "caution": "Some of these results are doubtful; see the notes after them.", "values": {"has_imaginary_modes": true, "most_imaginary_frequency_cm-1": -42, "most_imaginary_at": "Γ", "highest_frequency_cm-1": 275, "optical_frequencies_at_gamma_cm-1": [-42, -40, -18, -18, -14, -14, 18, 18, 43, 43, 44, 44, 84, 87, 134, 134, 148, 172, 173, 188, 188, 188, 188, 194, 194, 195, 195, 245, 249, 262, 262, 262, 262], "frequencies_at_zone_boundary_cm-1": {"A": [-41, -41, -16, -16, -16, -16, 12, 12, 12, 12, 44, 44, 44, 44, 45, 45, 116, 116, 144, 144, 173, 173, 188, 188, 188, 188, 195, 195, 195, 195, 247, 247, 262, 262, 262, 262], "M": [20, 20, 34, 35, 54, 55, 58, 63, 64, 76, 80, 85, 114, 124, 142, 144, 157, 158, 166, 167, 178, 178, 182, 184, 192, 192, 196, 196, 196, 198, 230, 233, 242, 244, 269, 269], "L": [20, 20, 35, 35, 56, 56, 64, 64, 64, 64, 83, 83, 119, 119, 143, 143, 157, 157, 166, 166, 178, 178, 183, 183, 192, 192, 196, 196, 197, 197, 231, 231, 243, 243, 269, 269]}, "dispersion_cm-1": {"(ζ, 0, 0)": {"ζ = 0": [-42, -40, -18, -18, -14, -14, 0, 0, 0, 18, 18, 43, 43, 44, 44, 84, 87, 134, 134, 148, 172, 173, 188, 188, 188, 188, 194, 194, 195, 195, 245, 249, 262, 262, 262, 262], "ζ = 1/4": [-30, -28, 22, 24, 38, 40, 45, 57, 57, 65, 78, 89, 89, 101, 105, 112, 117, 133, 133, 142, 168, 170, 185, 185, 189, 189, 193, 193, 197, 197, 242, 245, 248, 249, 262, 262], "ζ = 1/2": [20, 20, 34, 35, 54, 55, 58, 63, 64, 76, 80, 85, 114, 124, 142, 144, 157, 158, 166, 167, 178, 178, 182, 184, 192, 192, 196, 196, 196, 198, 230, 233, 242, 244, 269, 269]}, "(ζ, ζ, 0)": {"ζ = 0": [-42, -40, -18, -18, -14, -14, 0, 0, 0, 18, 18, 43, 43, 44, 44, 84, 87, 134, 134, 148, 172, 173, 188, 188, 188, 188, 194, 194, 195, 195, 245, 249, 262, 262, 262, 262], "ζ = 1/3*": [24, 24, 67, 67, 75, 78, 81, 81, 82, 82, 88, 88, 121, 121, 146, 148, 160, 160, 163, 163, 180, 180, 181, 181, 200, 200, 202, 202, 202, 202, 212, 212, 240, 240, 274, 275], "ζ = 1/2": [20, 20, 34, 35, 54, 55, 58, 63, 64, 76, 80, 85, 114, 124, 142, 144, 157, 158, 166, 167, 178, 178, 182, 184, 192, 192, 196, 196, 196, 198, 230, 233, 242, 244, 269, 269]}, "(0, 0, ζ)": {"ζ = 0": [-42, -40, -18, -18, -14, -14, 0, 0, 0, 18, 18, 43, 43, 44, 44, 84, 87, 134, 134, 148, 172, 173, 188, 188, 188, 188, 194, 194, 195, 195, 245, 249, 262, 262, 262, 262], "ζ = 1/4*": [-42, -40, -18, -18, -15, -15, 6, 6, 16, 16, 23, 43, 43, 44, 44, 66, 102, 126, 139, 147, 172, 173, 188, 188, 188, 188, 194, 194, 195, 195, 245, 248, 262, 262, 262, 262], "ζ = 1/2": [-41, -41, -16, -16, -16, -16, 12, 12, 12, 12, 44, 44, 44, 44, 45, 45, 116, 116, 144, 144, 173, 173, 188, 188, 188, 188, 195, 195, 195, 195, 247, 247, 262, 262, 262, 262]}}, "density_of_states": {"bin_width_cm-1": 20, "percent_of_modes": [2, 5, 9, 11, 6, 4, 6, 7, 7, 21, 2, 3, 8, 6], "percent_imaginary": 3.1}, "mean_frequency_cm-1": null, "zero_point_energy_meV_per_atom": null, "vibrational_entropy_J_per_K_mol_atoms": null, "isochoric_heat_capacity_J_per_K_mol_atoms": null}, "measured": ["Measured: highest zone-centre phonon 262 cm⁻¹ (hexagonal CuSe, powder, micro-Raman spectroscopy)."], "structure": {"cell": {"a": 3.985, "c": 17.351}, "sites": [["Cu", "2c", "1/3", "2/3", 0.25], ["Cu", "4f", "1/3", "2/3", 0.6077], ["Se", "2d", "1/3", "2/3", 0.75], ["Se", "4e", 0, 0, 0.0693]], "relaxed_in": "r²SCAN", "starting_structure": "a calculated one from the Materials Project"}, "ground_state": {"method": "r²SCAN", "program": "our DFT code", "energy_above_hull_meV_per_atom": 22, "magnetic_order": "none"}, "notes_on_the_results": {"notes": ["The imaginary modes weren't calculated again with more k-points, although too few can make one where the bands are steep.", "There are imaginary modes at 4 of the 8 wavevectors that were calculated. The lowest calculated mode is 42i cm⁻¹ at Γ. It has 91% of its kinetic energy on Cu, and moves the atoms mostly along c. Cu moves furthest. So the crystal, as calculated, would distort at 0 K, unless zero-point motion prevents it. Heat can make such a structure stable, which harmonic phonons can't show.", "The sums over the modes don't count as values, since they need every mode to be real. With every imaginary mode, which is 3.1% of all, taken as a real one of the same size, the sums over the zone give a mean frequency of 140 cm⁻¹, a zero-point energy of 26.1 meV per atom, and at 298 K an entropy of 40.7 and a heat capacity of 23.8 J/(K·mol of atoms). The lowest gap in the spectrum runs from 202 to 212 cm⁻¹.", "The remaining notes are on the crystal's structure and ground state.", "The crystal lies 22 meV per atom above another structure of this formula, one from our own calculations in space group P-3m1."]}, "run_times": {"this_property": ["Our DFT code, r²SCAN single point (12 atoms, 768 k-points): 62 s on 4 vCPUs (Intel Xeon).", "Our DFT code, r²SCAN single point, 46 runs: from 71 s (12 atoms, 768 k-points) to 11 min (48 atoms, 192 k-points) on 16 vCPUs (Intel Xeon), summing to 4.2 h.", "phonopy, phonon spectrum and thermal properties from given force constants (12 atoms): 2 s on 4 vCPUs (AMD EPYC).", "phonopy, phonon density of states from given force constants (12 atoms): 2 s on 4 vCPUs (AMD EPYC).", "phonopy, phonon dispersion from given force constants (12 atoms): 1 s on 4 vCPUs (AMD EPYC).", "Together these used 68 vCPU-hours."]}}